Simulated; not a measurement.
{"formula": "MgFePd2", "space_group": "P4/mmm", "property": "relaxed structure and formation energy", "method": {"name": "r²SCAN", "program": "dft", "known_error": "On magnetic metals in our tests, it missed measured formation enthalpies by 0.08 eV per atom and volumes by 2% on average. Its competing phases and elements may have used any of our builds. Put on one zero, their energies agreed within 0.13 meV per atom in nine of ten, but about one magnetic run in fifty ended in another state."}, "notes": ["A learned potential took the relaxation's first steps, and DFT finished it. No distortion of lower symmetry was looked for, except any that an order of spins or orbitals brings, so the crystal may be unstable against one.", "The hull is built from a list of measured and predicted phases of these elements, in the same method. Most of those were relaxed by a learned potential and then loosely by DFT, which in a few left the potential's cell as it was.", "In our tests the cohesive energies of 22 transition metals missed by 0.4 eV per atom on average, and a compound carries its elements' errors in proportion.", "The states at the Fermi level are averaged over about 0.1 eV.", "The formation energy is relative to hcp Mg, ferromagnetic bcc Fe and fcc Pd (ferromagnetic in r²SCAN, unlike the real metal; the moments lower that metal by about 10 meV per Pd atom).", "r²SCAN puts the magnetic metals Cr, Fe and Co too low in energy beside many of their compounds, so one that has been made can seem unstable, most of all where that element is among its competing phases. In our tests, the formation energies of CoSb, Co₂P, Zr₂Co, HfCo₂, FeGe, FeSi and Cr₃Si lay about 0.1 to 0.2 eV per atom above measured ones, but those of Pt's alloys with Cr or Fe (CrPt₃, FePt, FePt₃ and Fe₃Pt) lay about as far below.", "r²SCAN can give a metal moments that are too large, or that the real one lacks, and can choose the wrong order."], "caution": "Some of these results are doubtful; see the notes after them.", "values": {"formation_energy_eV_per_atom": -0.377, "energy_above_hull_meV_per_atom": 65, "cohesive_energy_eV_per_atom": 4.02, "band_gap_eV": 0.0, "states_at_fermi_level_per_eV_per_atom": 0.54, "unenhanced_sommerfeld_coefficient_mJ_per_K2_per_mol_of_atoms": 1.26, "density_g_per_cm3": 8.16, "volume_Å3_per_atom": 14.91, "magnetic_order": "antiferromagnetic", "kind_of_order_is_decided_in_this_method": false, "net_moment_μB_per_formula_unit": 0.0, "dimensions_of_bonding": 3, "is_polar": false, "nearest_neighbours_Å": {"Fe–Pd": 2.62, "Mg–Pd": 2.77}, "neighbours": {"Mg": "8 Pd at 2.77 Å and 4 Mg at 2.97 Å", "Fe": "8 Pd at 2.62 Å and 4 Fe at 2.97 Å", "Pd": "4 Fe at 2.62 Å, 4 Mg at 2.77 Å and 4 Pd at 2.97 Å"}, "shortest_distances_of_other_pairs_Å": {"Mg–Fe": 3.39}, "lowest_mixture_of_other_formulas": [{"formula": "Mg3Pd5", "space_group": "Pbam", "share_of_atoms": 0.667, "formation_energy_eV_per_atom": -0.628, "structure_is_from": "the Materials Project"}, {"formula": "Fe3Pd", "space_group": "P4/nmm", "share_of_atoms": 0.333, "formation_energy_eV_per_atom": -0.07, "structure_is_from": "our own calculations"}], "energy_above_that_mixture_meV_per_atom": 65}, "structure": {"cell": {"a": 2.965, "c": 6.784}, "sites": [["Mg", "1a", 0, 0, 0], ["Fe", "1b", 0, 0, 0.5], ["Pd", "2h", 0.5, 0.5, 0.2678]], "relaxed_in": "r²SCAN", "before_relaxation": {"source": "a calculated one from the Alexandria database", "space_group": "P4/mmm", "cell": {"a": 2.896, "c": 7.151}, "sites": [["Mg", "1a", 0, 0, 0], ["Fe", "1b", 0, 0, 0.5], ["Pd", "2h", 0.5, 0.5, 0.2603]]}}, "notes_on_the_results": {"notes": ["Another structure of this formula, one built by analogy with a form of MgMnPd₂, in space group Fm-3m, lies 21 meV per atom above the crystal.", "The magnetic order is undecided, since the lowest states are too close to rank with confidence."]}, "run_times": {"relaxation_and_ground_state": ["The learned potential PET-OMat, first guess at the structure, which DFT may not use (4 atoms): 10 s on 4 vCPUs (AMD EPYC).", "r²SCAN single point, 11 runs: from 5 s (4 atoms, 726 k-points, light settings) to 24 s (8 atoms, 800 k-points, spin-polarised) on 4 vCPUs (AMD EPYC), summing to 2.0 min.", "r²SCAN single point, 3 runs (spin-polarised): from 10 s (16 atoms, 192 k-points, light settings) to 24 s (8 atoms, 1,936 k-points) on 16 vCPUs, summing to 58 s.", "r²SCAN relaxation (4 atoms, 648 k-points, spin-polarised, 7 steps): 15 s on 4 vCPUs (AMD EPYC).", "r²SCAN relaxation, 4 runs (spin-polarised): from 10 s (4 atoms, 3,388 k-points, 6 steps) to 20 s (8 atoms, 1,936 k-points, 4 steps) on 16 vCPUs, summing to 55 s.", "r²SCAN single point, 2 runs (8 atoms, 384 k-points, spin-polarised, light settings): 13 to 24 s each on 4 vCPUs (AMD EPYC).", "r²SCAN single point with band energies (8 atoms, 1,936 k-points, bands at 198 k-points, spin-polarised): 33 s on 16 vCPUs (Intel Xeon).", "Together these used 51 vCPU-minutes."]}}